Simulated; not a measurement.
{"formula": "Zr4NbPd3", "space_group": "P4/mmm", "property": "magnetic ground state among collinear orders", "method": {"name": "r²SCAN", "program": "dft", "known_error": "On metals with no moment on V to Ni or in an f shell in our tests, it told rightly whether a magnet has a net moment or is an antiferromagnet in 4 of 7, gave moments to 7 of 18 that have no magnetic order, and made weak magnets' moments several times too large. Its competing phases and elements may have used any of our builds. Put on one zero, their energies agreed within 0.13 meV per atom in nine of ten, but about one magnetic run in fifty ended in another state."}, "notes": ["The moments are spins alone, and a site's is that within a sphere whose radius is about 0.4 of its atom's shortest bond.", "A label such as Zr2 counts that element's sites, in the structure's order."], "caution": "Some of these results are doubtful; see the notes after them.", "values": {"magnetic_order": "antiferromagnetic", "kind_of_order_is_decided_in_this_method": true, "net_moment_μB_per_formula_unit": 0.0, "site_moments_μB": {"Zr2": [0.21, -0.21]}, "list_of_orders": [{"order": "the ground state's order (spins opposed in half of the Zr2–Zr2 pairs at 3.43 Å and all at 9.81 Å)", "energy_meV_per_magnetic_atom": -4.7}, {"order": "spins opposed in half of the Zr2–Zr2 pairs at 3.43 Å and none at 9.81 Å", "energy_meV_per_magnetic_atom": -4.5}, {"order": "spins opposed in none of the Zr2–Zr2 pairs at 3.43 Å and all at 9.81 Å", "energy_meV_per_magnetic_atom": -1.8}, {"order": "parallel spins", "energy_meV_per_magnetic_atom": 0}]}, "structure": {"cell": {"a": 3.439, "c": 12.82}, "sites": [["Zr", "2g", 0, 0, 0.1289], ["Zr", "2g", 0, 0, 0.3802], ["Nb", "1c", 0.5, 0.5, 0], ["Pd", "1d", 0.5, 0.5, 0.5], ["Pd", "2h", 0.5, 0.5, 0.2611]], "relaxed_in": "r²SCAN", "starting_structure": "a calculated one from the Alexandria database"}, "ground_state": {"method": "r²SCAN", "program": "dft", "energy_above_hull_meV_per_atom": 91}, "notes_on_the_results": {"notes": ["By their coarse meshes of k-points, the list's energies can be several meV off.", "Spins are parallel out to 3.07 Å, and opposed in half of the Zr2–Zr2 pairs at 3.44 Å and in half at 4.61 Å. DFT often gives a metal weak moments that the real one lacks, so this one's may not be real.", "This is the lowest state found from 13 collinear starts. The list's distances and energies, per magnetic atom, are from rougher runs with fewer k-points, on the structure relaxed from parallel spins. With the two compared states relaxed and with the full k-points, this state lies 6.8 meV per magnetic atom below parallel spins. The list leaves out the state without moments, which lies at +4.7. The atoms that count as magnetic here are half of the Zr."]}}